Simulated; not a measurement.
{"formula": "YSc2Rh", "space_group": "Pnma", "property": "Bader charges", "method": {"name": "r²SCAN, with Bader's analysis of the density", "program": "our DFT code", "known_error": "In our tests on over 100 crystals, our DFT code's and VASP's mean charges of an element differed by 0.01 e in the median, and by about 0.3 e at most, in perchlorates, where our DFT code's match a calculation with all the electrons."}, "notes": ["A Bader charge is not an oxidation state: in a salt it's usually smaller, and in an alloy it also counts how the atoms share the space.", "Our own script averages the atoms' charges, and gives any maximum of the density on a bond between two like atoms of a non-metal or metalloid to those atoms.", "Electrons between the atoms, as in an electride, count as an atom's unless the density has a maximum there."], "caution": "The crystal's structure or ground state is in some doubt; see the notes after the results.", "structure": {"cell": {"a": 6.904, "b": 8.939, "c": 6.03}, "sites": [["Y", "4c", 0.0324, 0.25, 0.124], ["Sc", "8d", 0.1735, 0.0625, 0.6652], ["Rh", "4c", 0.3867, 0.25, 0.9196]], "relaxed_in": "r²SCAN", "starting_structure": "a calculated one from the Alexandria database"}, "values": {"mean_charges_e": {"Y": 1.2, "Sc": 0.93, "Rh": -3.05}, "mean_basin_volumes_Å3": {"Y": 20.2, "Sc": 17.9, "Rh": 37.0}}, "ground_state": {"method": "r²SCAN", "program": "our DFT code", "energy_above_hull_meV_per_atom": 23, "magnetic_order": "ferromagnetic"}, "notes_on_the_results": {"notes": ["The remaining notes are on the crystal's structure and ground state.", "DFT often gives a metal weak moments that the real one lacks, so this one's may not be real."]}, "run_times": {"this_property": ["Our DFT code, r²SCAN single point with Bader charges (16 atoms, 240 k-points, spin-polarised): 81 s on 16 vCPUs (AMD EPYC)."]}}